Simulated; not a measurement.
{"formula": "Y2CrNiSi2C", "space_group": "Cm", "property": "magnetic ground state among collinear orders", "method": {"name": "r²SCAN", "program": "dft", "known_error": "On metals of V to Ni other than oxides and halides in our tests, it told rightly whether a magnet has a net moment or is an antiferromagnet in 82 of 96, made strong magnets' net moments 14% too large on average, and gave moments to 13 of 22 that have no magnetic order. Its competing phases and elements may have used any of our builds. Put on one zero, their energies agreed within 0.13 meV per atom in nine of ten, but about one magnetic run in fifty ended in another state."}, "notes": ["The moments are spins alone, and a site's is that within a sphere whose radius is about 0.4 of its atom's shortest bond.", "A label such as Si2 counts that element's sites, in the structure's order.", "Moments that are too large can reverse the polarisation's sign, as they do in iron.", "r²SCAN puts the magnetic metals Cr, Fe and Co too low in energy beside many of their compounds, so one that has been made can seem unstable, most of all where that element is among its competing phases.", "In our tests r²SCAN made most magnetic metals' net moments too large, a few by over half. A weak moment can be several times too large, and even a large one may not be real."], "caution": "Some of these results are doubtful; see the notes after them.", "values": {"magnetic_order": "ferromagnetic", "kind_of_order_is_decided_in_this_method": false, "net_moment_μB_per_formula_unit": 1.46, "magnetisation_T": 0.15, "site_moments_μB": {"Cr": 1.22, "Ni": -0.08, "Si2": -0.03, "C": -0.11}, "spin_polarisation_at_fermi_level_percent": -1, "list_of_orders": [{"order": "parallel spins", "energy_meV_per_magnetic_atom": 0}, {"order": "spins opposed in none of the Cr–Cr pairs at 3.90 Å, half at 5.69 Å, half at 5.78 Å and all at 6.88 Å", "energy_meV_per_magnetic_atom": 5.3}, {"order": "spins opposed in none of the Cr–Cr pairs at 3.90 Å, none at 5.69 Å, all at 5.78 Å and all at 6.88 Å", "energy_meV_per_magnetic_atom": 5.4}, {"order": "spins opposed in none of the Cr–Cr pairs at 3.90 Å, all at 5.69 Å, none at 5.78 Å and all at 6.88 Å", "energy_meV_per_magnetic_atom": 8.1}, {"order": "spins opposed in all of the Cr–Cr pairs at 3.90 Å, half at 5.69 Å, half at 5.78 Å and none at 6.88 Å", "energy_meV_per_magnetic_atom": 82}]}, "structure": {"cell": {"a": 10.693, "b": 3.903, "c": 6.879, "beta": 128.99}, "sites": [["Y", "2a", 0, 0, 0], ["Y", "2a", 0.1269, 0, 0.5855], ["Cr", "2a", 0.363, 0, 0.2031], ["Ni", "2a", 0.7666, 0, 0.381], ["Si", "2a", 0.408, 0, 0.5925], ["Si", "2a", 0.7073, 0, 0.9806], ["C", "2a", 0.5583, 0, 0.2878]], "relaxed_in": "r²SCAN", "starting_structure": "a calculated one from the Open Quantum Materials Database"}, "ground_state": {"method": "r²SCAN", "program": "dft", "energy_above_hull_meV_per_atom": 36}, "notes_on_the_results": {"notes": ["By their coarse meshes of k-points, the list's energies can be several meV off.", "The polarisation is averaged over about 0.1 eV, and is negative since it favours the minority spin.", "The magnetic order is undecided, since the lowest states are too close to rank with confidence. One of them has opposed spins and no net moment, and the values are for another.", "This is the lowest state found from 12 collinear starts. The list's distances and energies, per Cr, are from rougher runs with fewer k-points, on the structure relaxed from parallel spins. With the two compared states relaxed and with the full k-points, the best other state of short period (spins opposed in none of the pairs at 3.90 Å, none at 5.69 Å, all at 5.78 Å and all at 6.88 Å) lies 3.8 meV per Cr higher. An order that turns over less often, as with two layers up and two down, or unevenly, as with one spin in four, lies closer to parallel spins, at +2.1 meV per Cr with the full k-points, but isn't counted as the best other state. The list leaves out further states, from +30 up."]}}